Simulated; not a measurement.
{"material": "amorphous Si₇₇C₁₅H₈ at 2.190 g/cm³", "nominal_atomic_percent": {"C": 15.0, "H": 8.0, "Si": 77.0}, "how_its_cells_were_made": "Learned potentials (NEPs) cooled 6 melts of about 106 atoms (starting temperature 2900 to 3400 K) at 6.8 to 430 K/ps, at the stated density. Of several coolings of each, the amorphous one of lowest energy was annealed by the learned potential PET-MAD. The amorphous ones were 1 from NEP89 and 5 from the NEP fitted to PBEsol. VASP, in r²SCAN+rVV10 without spin, then relaxed each glass's atoms at 0 K. Springs hindered gas molecules from forming while it was hot. The density is an input. So fast a quench leaves far more dangling bonds than a real film has, and the composition may really crystallise or unmix.", "cell": "Number 1 of 6. One cell's values scatter about the glass's.", "atoms_in_the_cell": {"C": 16, "H": 8, "Si": 81}, "structure": {"method": "A learned potential's quench, last relaxed in r²SCAN+rVV10 by our DFT code.", "cubic_cell_side_angstrom": 12.335, "positions_angstrom": {"C": [[3.13, 1.22, 9.15], [1.81, 1.52, 12.14], [5.79, 12.31, 0.94], [2.65, 11.58, 1.8], [11.9, 12.14, 0.65], [0.54, 12.19, 9.93], [3.47, 11.49, 11.33], [4.83, 2.14, 11.46], [1.55, 9.1, 0.15], [3.83, 2.05, 2.03], [12.28, 3.66, 5.83], [1.85, 4.24, 3.38], [5.81, 12.13, 9.97], [5.04, 11.58, 3.6], [0.83, 1.47, 2.82], [2.9, 4.37, 0.3]], "H": [[9.18, 3.82, 0.55], [8.08, 7.41, 0.9], [6.09, 6.59, 2.27], [7.33, 3.7, 4.83], [5.73, 7.86, 3.96], [8.69, 1.18, 10.66], [9.78, 5.04, 2.82], [9.21, 8.13, 3.43]], "Si": [[7.92, 1.02, 3.17], [7.35, 7.67, 10.05], [6.06, 3.39, 0.07], [6.73, 10.28, 7.3], [12.27, 1.66, 9.54], [5.07, 0.2, 11.65], [4.06, 10.46, 4.65], [9.41, 8.56, 4.85], [6.28, 7.92, 6.96], [2.23, 0.4, 10.68], [0.29, 2.59, 11.64], [3.04, 6.84, 4.94], [7.07, 1.38, 1.07], [0.16, 9.09, 11.31], [0.73, 6.9, 5.75], [9.23, 4.2, 9.68], [1.06, 8.15, 1.61], [8.92, 10.83, 0.39], [10.53, 9.54, 8.67], [10.91, 7.16, 11.5], [5.13, 3.35, 2.55], [9.65, 12.17, 5.92], [4.4, 10.81, 9.81], [2.97, 7.21, 2.62], [5.31, 1.54, 5.98], [5.17, 8.63, 10.47], [10.76, 3.82, 6.76], [7.49, 4.42, 8.06], [11.72, 8.95, 5.26], [0.02, 9.7, 3.12], [8.26, 4.42, 11.85], [0.48, 6.58, 8.18], [1.29, 4.74, 11.64], [8.43, 7.09, 6.33], [2.95, 10.31, 0.39], [11.44, 2.29, 2.7], [1.23, 2.47, 6.3], [0.35, 4.83, 4.46], [3.57, 4.63, 4.18], [8.76, 4.8, 6.11], [4.96, 1.59, 9.61], [6.85, 11.29, 3.53], [2.03, 10.95, 3.51], [12.24, 6.07, 0.88], [8.49, 0.95, 7.79], [3.31, 2.55, 5.32], [9.15, 7.72, 8.48], [4.95, 7.0, 1.4], [8.9, 0.84, 12.11], [6.55, 2.51, 4.24], [0.46, 8.85, 9.03], [6.7, 10.64, 1.26], [4.51, 5.3, 12.14], [0.9, 11.12, 8.34], [3.13, 11.91, 8.12], [8.12, 10.47, 5.35], [6.11, 6.23, 8.67], [1.27, 0.69, 4.52], [10.99, 1.51, 0.55], [2.35, 2.46, 3.11], [2.04, 5.14, 9.36], [4.87, 8.25, 5.12], [4.18, 6.3, 9.99], [2.19, 5.18, 1.83], [11.75, 11.36, 11.24], [7.49, 11.59, 9.19], [6.46, 2.34, 7.88], [9.53, 10.81, 10.44], [1.87, 2.56, 8.57], [5.05, 9.12, 0.46], [10.12, 0.62, 3.68], [4.32, 0.15, 2.17], [8.54, 6.81, 11.94], [10.83, 11.23, 1.95], [11.37, 10.79, 6.86], [10.23, 2.36, 8.57], [3.33, 2.52, 0.24], [10.68, 6.12, 9.34], [4.81, 11.62, 6.54], [1.25, 0.42, 1.26], [11.22, 4.7, 2.64]]}}, "density": {"method": "It's an input.", "g_per_cm3": 2.19}, "pressure": {"method": "The static pressure at that density, in r²SCAN+rVV10 by our DFT code.", "known_error": "It was within 1.5 GPa of VASP's in 19 films. It depends on the quench, and isn't a prediction of a deposited film's stress.", "gpa": -2.8}, "thermal_conductivity": {"method": "Calculated by the harmonic theory of Allen and Feldman, in r²SCAN+rVV10 without spin, by our plane-wave PAW DFT code. That relaxed the cell's atoms again at its volume, to 0.003 eV/Å, and found its force constants by perturbation theory, at 500 eV and the k-point (¼, ¼, ¼). They were interpolated to 4×4×4 wavevectors. The long-ranged forces of the Born charges are left out in this cell, where the filled and empty levels at that k-point, which may be a defect's, lie within 0.5 eV, and the levels there are smeared by 0.05 eV. A mode's diffusivity sums its couplings to the others by the heat flux, and we gave that sum's delta function a Gaussian's standard deviation of 1.2 meV, which is four spacings of the lower half of the modes. The modes have Bose–Einstein statistics, and the structure is frozen at every temperature. Anharmonicity, the long free paths of sound waves, any electrons' heat and a film's interfaces are left out.", "known_error": "It failed its check, and can read far too low. For 17 films of silicon nitride, silicon and carbon at room temperature, it gave a median 0.7 of the measured value, and 0.4 to 1.0 for eight in ten. It told them apart no better than one constant does. Hydrogenated silicon came out at a third of the measured value, and a bulk diamond-like carbon at under a tenth. Three carbon films read 0.8 to 1.5 at room temperature, and 0.4 to 0.9 at 100 K.", "cautions": ["Some of these results are doubtful; see the notes after them."], "at_300_k_w_per_m_k": 0.625, "along_x_y_and_z_at_300_k_w_per_m_k": [0.673, 0.594, 0.608], "by_temperature_w_per_m_k": {"100 K": 0.355, "150 K": 0.479, "200 K": 0.552, "250 K": 0.597, "300 K": 0.625, "400 K": 0.656, "500 K": 0.672, "600 K": 0.682}, "notes_on_the_results": {"cautions": ["In this cell, halving or doubling the Gaussian changes the value at 100 K by 15%."]}}, "run_times": ["r²SCAN+rVV10 relaxation, perturbation theory and Allen–Feldman sums in our DFT code (105 atoms): 1,479 s on 16 vCPUs (AMD EPYC)."]}